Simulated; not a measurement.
{"formula": "BaEuI4", "space_group": "C2/c", "property": "relaxed structure and formation energy", "method": {"name": "r²SCAN+rVV10", "program": "our DFT code"}, "notes": ["A learned potential took the relaxation's first steps, and DFT finished it. No distortion of lower symmetry was looked for, except any that an order of spins or orbitals brings, so the crystal may be unstable against one.", "The values with spin–orbit coupling rest on a further run, with no atom moved and the spins started along c. All the others leave it out. In our tests on six compounds, our DFT code and VASP differed by 0.01 eV per atom on average in the coupling's effect on the formation energy.", "The hull is built from a list of measured and predicted phases of these elements, in the same method. Most of those were relaxed by a learned potential and then loosely by DFT, which in a few left the potential's cell as it was.", "A label such as I1 counts that element's sites, in the structure's order.", "The formation energy is relative to bcc Ba, distorted bcc Eu (antiferromagnetic in r²SCAN+rVV10) and solid I₂.", "r²SCAN can make the volume of a compound of divalent Eu 5% too small.", "With spin–orbit coupling a gap in r²SCAN+rVV10 is usually too narrow, so it needn't be nearer the real one than the gap without.", "r²SCAN+rVV10 can choose the wrong magnetic order, or give one to a crystal that really has none."], "caution": "Some of these results are doubtful; see the notes after them.", "structure": {"cell": {"a": 10.282, "b": 16.563, "c": 8.068, "beta": 127.99}, "sites": [["Ba", "4e", 0, 0.1354, 0.25], ["Eu", "4e", 0, 0.5759, 0.25], ["I", "8f", 0.1428, 0.2847, 0.6359], ["I", "8f", 0.2336, 0.0343, 0.7529]], "relaxed_in": "r²SCAN+rVV10", "before_relaxation": {"source": "a calculated one from the Alexandria database", "space_group": "C2/c", "cell": {"a": 10.521, "b": 16.913, "c": 8.19, "beta": 128.46}, "sites": [["Ba", "4e", 0, 0.1366, 0.25], ["Eu", "4e", 0, 0.5789, 0.25], ["I", "8f", 0.1464, 0.285, 0.6386], ["I", "8f", 0.2379, 0.0309, 0.7535]]}}, "values": {"formation_energy_eV_per_atom": -1.939, "energy_above_hull_meV_per_atom": 37, "cohesive_energy_eV_per_atom": 3.68, "band_gap_eV": 1.59, "gap_is_direct": false, "least_direct_gap_eV": 1.6, "density_g_per_cm3": 4.89, "volume_Å3_per_atom": 45.12, "magnetic_order": "ferromagnetic", "kind_of_order_is_decided_in_this_method": false, "net_moment_μB_per_formula_unit": 7.0, "formation_energy_with_spin_orbit_eV_per_atom": -1.919, "band_gap_with_spin_orbit_eV": 1.32, "dimensions_of_bonding": 3, "is_polar": false, "nearest_neighbours_Å": {"Eu–I": 3.16, "Ba–I": 3.45}, "neighbours": {"Ba": "8 I at 3.45 to 3.69 Å", "Eu": "6 I (2 at 3.16, 2 at 3.25 and 2 at 3.30 Å)", "I1": "1 Eu at 3.16 Å and 2 Ba at 3.45 and 3.51 Å", "I2": "2 Eu at 3.25 and 3.30 Å and 2 Ba at 3.61 and 3.69 Å"}, "lowest_mixture_of_other_formulas": [{"formula": "Ba2EuI6", "space_group": "P-62m", "share_of_atoms": 0.75, "formation_energy_eV_per_atom": -2.017, "structure_is_by_analogy": true}, {"formula": "EuI2", "space_group": "Pnma", "share_of_atoms": 0.25, "formation_energy_eV_per_atom": -1.856, "structure_is_from": "the Materials Project"}], "energy_above_that_mixture_meV_per_atom": 37}, "notes_on_the_results": {"notes": ["Through its 8 I, Ba shares edges with 4 Ba and 4 Eu, and corners with 4 Eu. Through its 6 I, Eu shares edges with 4 Ba and 2 Eu, and corners with 4 Ba.", "Another structure of this formula, one built by analogy in space group C2/c too but with its atoms arranged differently, lies 10 meV per atom below the crystal. That structure has a formation energy of −1.949 eV per atom and 41.7 Å³ per atom, and is listed with 12 atoms in its primitive cell. On its own mesh of k-points, that structure's gap is 0.6 eV in r²SCAN+rVV10 (a full calculation may find another magnetic order, and a gap that differs by about 1 eV).", "The relaxed crystal is itself among the listed phases, one from Alexandria.", "The magnetic order is undecided, since the lowest states are too close to rank with confidence.", "The gap depends on the order: in r²SCAN+rVV10 and on the same k-points, another state, with opposed spins and no net moment, has a gap that is 0.06 eV wider.", "The band gap is indirect, from the zone-boundary point k = (0, 1, 0) to a point near k = (0.2, 1, 0.18). At their nearest, the two edges' k-points lie 0.30 Å⁻¹ apart. Both edges of the gap belong to the majority spin. The least direct gap within one spin lies at a point near k = (0.2, 1, 0.17). r²SCAN puts europium's filled 4f states too high, so the real gap may be much wider than r²SCAN's. Here k is in the reciprocal axes of the conventional cell."], "on_the_method": {"known_error": "On compounds with a large volume per atom in our tests, it missed measured formation enthalpies by 0.06 eV per atom and volumes by 1.7% on average. Its competing phases and elements may have used any of our builds. Put on one zero, their energies agreed within 0.13 meV per atom in nine of ten, but about one magnetic run in fifty ended in another state."}}, "run_times": {"relaxation_and_ground_state": ["The learned potential PET-OMat, first guess at the structure, which DFT may not use (12 atoms): 8 s on 4 vCPUs (AMD EPYC).", "Our DFT code, r²SCAN+rVV10 single point, 8 runs (spin-polarised): from 5 s to 17 s (both of those: 24 atoms, 6 k-points, light settings) on 16 vCPUs, summing to 81 s.", "Our DFT code, r²SCAN+rVV10 single point, 4 runs (12 atoms, spin-polarised, light settings): from 25 s (12 k-points) to 33 s (16 k-points) on 4 vCPUs (Intel Xeon), summing to 1.9 min.", "Our DFT code, r²SCAN+rVV10 relaxation, 4 runs (spin-polarised): from 13 s (12 atoms, 72 k-points, 2 steps) to 56 s (12 atoms, 96 k-points, 2 steps) on 16 vCPUs, summing to 1.9 min.", "Our DFT code, r²SCAN+rVV10 single point with band energies, 4 runs (12 atoms, spin-polarised): from 22 s (12 k-points, bands at 15 k-points) to 63 s (96 k-points, bands at 30 k-points) on 16 vCPUs, summing to 2.7 min.", "Our DFT code, r²SCAN+rVV10+SOC single point with band energies, 2 runs (12 atoms, 12 k-points): 42 s (with a search for the band edges over many further k-points) and 48 s (bands at 15 k-points) on 16 vCPUs (Intel Xeon).", "Together these used 2.1 vCPU-hours."]}}